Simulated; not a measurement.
{"formula": "HfP2S6", "space_group": "R3", "property": "effective masses", "method": {"name": "r²SCAN+rVV10 without spin–orbit coupling or phonons, as the bare bands' conductivity masses, averaged over each edge's carriers at 300 K", "program": "The DFT code and BoltzTraP2 26.3.1", "known_error": "In our tests against HSE06 with spin–orbit coupling, r²SCAN's mean masses were 8% off for the electrons of 12 semiconductors and 13% off for the holes of nine, which were mostly too light."}, "notes": ["A carrier's mass is the harmonic mean over directions.", "The distance to the next band is the least at one k-point, among the states within 0.1 eV of the edge.", "Coordinates of k are in the reciprocal axes of the conventional cell.", "The remaining notes are on the crystal's structure and ground state.", "The gap in r²SCAN+rVV10 is typically 20 to 30% too narrow, by our tests."], "structure": {"cell": {"a": 6.117, "c": 19.374}, "sites": [["Hf", "3a", 0, 0, 0], ["P", "3a", 0, 0, 0.2765], ["P", "3a", 0, 0, 0.3893], ["S", "9b", -0.001, 0.3611, 0.751], ["S", "9b", 0.0008, 0.636, 0.5816]], "relaxed_in": "r²SCAN+rVV10", "starting_structure": "a calculated one from the Alexandria database"}, "values": {"electron_mass_mₑ": 1.7, "electron_masses_by_direction_mₑ": {"in the ab plane": 1.3, "along c": 4.3}, "electron_density_of_states_mass_mₑ": 5.1, "effective_density_of_conduction_states_at_300_K_per_cm3": 2.9e+20, "conduction_bottom_at": "near k = (0.29, 0.24, 0.13)", "distance_to_the_next_conduction_band_eV": 0.37, "hole_mass_mₑ": 1.7, "hole_masses_by_direction_mₑ": {"in the ab plane": 1.2, "along c": 7.9}, "hole_density_of_states_mass_mₑ": 5.8, "effective_density_of_valence_states_at_300_K_per_cm3": 3.5e+20, "valence_top_at": "near k = (0.7, −0.38, 0.06)", "distance_to_the_next_valence_band_eV": 0.3}, "ground_state": {"method": "r²SCAN+rVV10", "program": "dft", "energy_above_hull_meV_per_atom": 0, "magnetic_order": "none"}, "run_times": {"this_property": ["r²SCAN+rVV10 single point with band energies, 2 runs (9 atoms, 4×4×4 k-mesh): 7 s (bands at 2 k-points) and 14 s (bands at 43 k-points) on 4 vCPUs (AMD EPYC).", "r²SCAN+rVV10 single point with band energies, 4 runs (9 atoms, 4×4×4 k-mesh): from 8 s (bands at 259 k-points) to 13 s (bands at 320 k-points) on 16 vCPUs (AMD EPYC), summing to 43 s.", "BoltzTraP2, band interpolation and Boltzmann transport (9 atoms, 4 bands, 538 irreducible k-points): 8 s on 4 vCPUs (AMD EPYC).", "Together these used 13 vCPU-minutes."]}}